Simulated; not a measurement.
{"formula": "YZnAsO", "space_group": "P4/nmm", "property": "quasiparticle band gap", "method": {"name": "G₀W₀ from r²SCAN, without phonons or spin–orbit coupling, but for the values that name the coupling", "program": "dft", "known_error": "In our tests on 25 oxides such as SnO₂, CaO and LaAlO₃, G₀W₀ from r²SCAN missed 12 measured band gaps by 0.4 eV on average, either way, and lay 0.3 above 13 edges of absorption."}, "notes": ["For the gap with spin–orbit coupling, each band edge is moved as the coupling moves it in r²SCAN.", "The DFT code gives the quasiparticle levels, and our own scripts extrapolate them in plane waves and k-points and interpolate them onto a denser mesh of k-points.", "Coordinates of k are in the reciprocal axes of the conventional cell."], "caution": "Some of these results are doubtful; see the notes after them.", "structure": {"origin_choice": 2, "cell": {"a": 3.938, "c": 8.88}, "sites": [["Y", "2c", 0.25, 0.25, 0.3783], ["Zn", "2a", 0.75, 0.25, 0], ["As", "2c", 0.25, 0.25, 0.8197], ["O", "2b", 0.75, 0.25, 0.5]], "relaxed_in": "r²SCAN", "starting_structure": "a calculated one from the Materials Project"}, "values": {"band_gap_eV": 2.09, "gap_type": "direct, or nearly so", "valence_top_at": "Γ", "conduction_bottom_at": "Γ", "least_direct_gap_eV": 2.09, "numerical_error_eV": 0.06, "quasiparticle_weight_at_valence_top": 0.78, "quasiparticle_weight_at_conduction_bottom": 0.8, "gap_between_the_same_states_in_r²SCAN_eV": 1.62, "gap_between_the_same_states_with_bare_exchange_eV": 6.8, "band_gap_with_spin_orbit_eV": 2.0, "least_direct_gap_with_spin_orbit_eV": 2.0}, "measured": ["Measured: band gap 1.9 eV (optical)."], "ground_state": {"method": "r²SCAN", "program": "dft", "energy_above_hull_meV_per_atom": 0, "band_gap_eV": 1.61, "magnetic_order": "none"}, "notes_on_the_results": {"notes": ["Those differ slightly, which adds to the error of any difference between the runs, and can by itself fail a check.", "Other k-points, in another valley or along a flat band, lie so near an edge in energy that whether the gap is direct is too close to tell. Taken at face value, the valence band is about as high at a point near k = (0.17, 0, 0) as at Γ.", "On 64 k-points, with the screening and the empty bands cut off at 100 eV, G₀W₀'s gap is an unconverged 1.93 eV. Extrapolating the mesh, from 16 and 64 points, changes that by +0.01 eV. Extrapolating the basis, by runs with harder PAW files and cutoffs of up to 260 eV on a coarser mesh, and by a remainder that is fitted to higher cutoffs in small cells, changes it by +0.16 eV. The numerical error is about ±0.06 eV, mostly from the basis."]}, "run_times": {"this_property": ["G₀W₀@r²SCAN quasiparticle energies with their ground state, 3 runs (8 atoms, 357 bands, 100 eV screening cutoff): from 8 s (4 k-points) to 29 s (64 k-points) on 4 vCPUs (AMD EPYC), summing to 48 s.", "G₀W₀@r²SCAN quasiparticle energies with their ground state, 3 runs (8 atoms, 4 k-points): from 29 s (388 bands, 105 eV screening cutoff) to 5.4 min (1,363 bands, 260 eV screening cutoff) on 4 vCPUs (AMD EPYC), summing to 7.2 min.", "r²SCAN single point with band energies (8 atoms, 64 k-points, bands at 6 k-points): 6 s on 4 vCPUs (AMD EPYC).", "r²SCAN+SOC single point with band energies (8 atoms, 64 k-points, with a search for the band edges over many further k-points): 9 s on 16 vCPUs (AMD EPYC).", "Together these used 35 vCPU-minutes."]}}